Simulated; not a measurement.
{"formula": "Ga3AlP4", "space_group": "P-43m", "property": "a dopant's or impurity's charge states, levels and formation energy", "of": {"defect": "Br on P's site"}, "series": ["Guests on P's site in Ga3AlP4 (P-43m)", "Br on P's site in different crystals"], "results": {"r²SCAN": {"method": {"name": "r²SCAN supercell at one k-point, searched from several starting structures in PBEsol, corrected for its size, and set against HSE06's band edges, with the energies of the states that are stable or nearly so from a larger supercell of 96 atoms", "program": "VASP 6.6.1 for the supercells and the alignment of the band edges, and our DFT code for the host's permittivities, gap in HSE06 and competing phases, with our own scripts for the search, the relaxations and the size correction", "known_error": "As it's run here, against 16 measured levels of s and p elements on a site (12 in Si or Ge), this method was 0.09 eV off on average, or 7% of the gap (34% at worst), where guessing mid-gap is 31% off. That passed our mark. It gave no value for 2 more. The tests of the method as it's run here weren't blind: the calculation, and our rules for which values count, were refined after results on those cases had been seen, though nothing was fitted to them. Formation energies were checked only for 8 interstitial 3d metals in Si, and were 0.43 eV (16%) from measured ones on average, and mostly too low.", "formation_energies": "They are VASP's, all lowered by 0.01 eV, which is our DFT code's difference from it on single points at a charge of +2, each with its own elements. That is because VASP's PAW files here are lighter."}, "values": {"host_band_gap_in_HSE06_eV": 2.29, "stable_charges": [2, 1, 0], "further_charges_may_be_stable": true, "transition_levels": [{"charges": "+2/+1", "above_valence_band_eV": 1.78, "below_conduction_band_eV": 0.5}, {"charges": "+1/0", "above_valence_band_eV": 2.01, "below_conduction_band_eV": 0.28}], "formation_energy_with_fermi_level_at_valence_band_top_eV": {"+2": -0.2, "+1": 1.58, "0": 3.59}, "formation_energy_with_fermi_level_in_mid_gap_eV": 2.08, "growth_for_these_energies": {"favours_the_defect": "most", "chemical_potentials_from_elements_at_0_K_eV": {"Br": -1.52, "P": -1.05}, "in_equilibrium_with": ["elemental Ga", "solid GaP from the Materials Project", "solid AlP from the Materials Project", "solid AlBr₃ from the Materials Project"]}, "unpaired_electrons": {"+2": 0, "+1": 1, "0": 0}}, "bader_charges": {"method": "Bader's partition of r²SCAN's density in our DFT code, on VASP's structures and spins, in units of e. They are usually much smaller than formal charges.", "by_the_cell's_charge": {"+2": {"guest": -0.66, "atom_that_it_replaces": -1.24, "nearest_neighbours": [{"element": "Ga", "count": 3, "mean_charge": 0.95, "in_the_perfect_crystal": 0.92}, {"element": "Al", "count": 1, "mean_charge": 2.21, "in_the_perfect_crystal": 2.21}]}, "+1": {"guest": -0.71, "atom_that_it_replaces": -1.24, "nearest_neighbours": [{"element": "Ga", "count": 3, "mean_charge": 0.89, "in_the_perfect_crystal": 0.92}, {"element": "Al", "count": 1, "mean_charge": 2.21, "in_the_perfect_crystal": 2.21}]}, "0": {"guest": -0.74, "atom_that_it_replaces": -1.24, "nearest_neighbours": [{"element": "Ga", "count": 2, "mean_charge": 0.88, "in_the_perfect_crystal": 0.92}, {"element": "Al", "count": 1, "mean_charge": 2.22, "in_the_perfect_crystal": 2.21}]}}}, "second_code": {"method": "Our DFT code repeated the stable states in r²SCAN as single points on VASP's structures and spins, with its own PAW files and its own energies of the elements. It then searched each for a lower electronic state, with the spin free and the atoms held. The structures, the band edges, any change in a larger supercell and any hydrogen-like estimate are taken from the first calculation, so those aren't checked.", "levels_above_valence_band": {"(+2/+1)": {"VASP_eV": 1.78, "dft_eV": 1.79, "difference_as_percent_of_the_gap": 0.3}, "(+1/0)": {"VASP_eV": 2.01, "dft_eV": 2.02, "difference_as_percent_of_the_gap": 0.3}}, "formation_energy_from_the_elements_in_mid_gap": {"VASP_eV": 1.61, "dft_eV": 1.61, "difference_as_percent": -0.4}, "search_by_charge": {"+2": "It found no state more than 0.05 eV lower.", "+1": "It found no state more than 0.05 eV lower.", "0": "It found no state more than 0.05 eV lower."}}}, "HSE06": {"method": {"name": "HSE06 supercell at one k-point, with the atoms relaxed from where r²SCAN left them after a search in PBEsol, and corrected for its size, with r²SCAN's changes of energy in a larger supercell of 96 atoms", "program": "Our DFT code, after the semilocal runs in VASP 6.6.1, with our own scripts for the search, the relaxations and the size correction", "known_error": "As it's run here, against 18 measured levels of s and p elements on a site (13 in Si or Ge), this method was 0.08 eV off on average, or 9% of the gap (36% at worst), and mostly too high, where guessing mid-gap is 32% off. That passed our mark. The tests of the method as it's run here weren't blind: the calculation, and our rules for which values count, were refined after results on those cases had been seen, though nothing was fitted to them."}, "values": {"host_band_gap_eV": 2.29, "stable_charges": [2, 1, 0], "further_charges_may_be_stable": true, "transition_levels": [{"charges": "+2/+1", "above_valence_band_eV": 1.68, "below_conduction_band_eV": 0.6, "doubt": "One of its states may have a widely spread carrier, so it is less sure"}, {"charges": "+1/0", "above_valence_band_eV": 1.92, "below_conduction_band_eV": 0.37, "doubt": "One of its states may have a widely spread carrier, so it is less sure"}]}}, "DD-RSH-CAM": {"method": {"name": "DD-RSH-CAM supercell at one k-point, with the atoms relaxed from where r²SCAN left them after a search in PBEsol, and corrected for its size, with r²SCAN's changes of energy in a larger supercell of 96 atoms", "program": "Our DFT code, after the semilocal runs in VASP 6.6.1, with our own scripts for the search, the relaxations and the size correction", "known_error": "As it's run here, against 16 measured levels of s and p elements on a site (13 in Si or Ge), this method was 0.10 eV off on average, or 10% of the gap (42% at worst), and mostly too high, where guessing mid-gap is 31% off. That passed our mark. It gave no value for 2 more. The tests of the method as it's run here weren't blind: the calculation, and our rules for which values count, were refined after results on those cases had been seen, though nothing was fitted to them."}, "values": {"stable_charges": null, "transition_levels": null}}}, "agreement": "The functionals r²SCAN and HSE06 agree that this defect can turn positive (a donor level), and that it is stable at a charge of +2, +1 and 0. A level counts here however deep it is, and needn't dope the crystal. Further charges may be stable in each. The defect has no settled list of charges in DD-RSH-CAM. Of the levels that can be compared, (+2/+1) differs most: r²SCAN and HSE06 put it 78% and 73% of the way up their gaps, and differ by 5% of the gap. Levels that aren't settled in DD-RSH-CAM are left out of this comparison, and may differ more. These results aren't independent: the hybrids start from r²SCAN's structures and spins, or from each other's, and try no other charge, and r²SCAN takes HSE06's band edges.", "formation_energy_from_the_elements_in_mid_gap": {"about": "The guest comes from its element at 0 K, and any atom that it replaces returns to its own, so no compound limits their chemical potentials. The Fermi level is in the middle of HSE06's gap, and each method has its own lowest charge there. The elements have r²SCAN's structures and magnetic orders in each method, but for weak moments and moves worth under 0.05 eV, and any change that r²SCAN found in a larger supercell is added in each. Unless it's noted otherwise, the r²SCAN and rev-vdW-DF2 values are VASP's, shifted by our DFT code's difference from it on single points in r²SCAN. The HSE06 value comes from the same code and supercells as its levels, with no dispersion forces. The rev-vdW-DF2 value comes from single points in VASP on r²SCAN's structures and spins, at each charge within 0.5 eV of the lowest in r²SCAN. HSE06's and rev-vdW-DF2's formation energies haven't been checked against measurements.", "r²SCAN": {"program": "VASP, shifted towards our DFT code", "charge": 2, "energy_eV": 1.61}, "HSE06": {"program": "our DFT code", "charge": 2, "energy_eV": 1.57, "by_charge_with_fermi_level_at_valence_band_top_eV": {"+2": -0.71, "+1": 0.97, "0": 2.89}}, "rev-vdW-DF2": {"program": "VASP, shifted towards our DFT code", "charge": 2, "energy_eV": 1.63}, "agreement": {"on_the_sign": "they agree", "spread_eV": 0.06, "spread_as_percent_of_the_mean_size": 4}}, "explaining_quantities": {"about": "These are for the first supercell, and the charges that came out stable, except those whose energy is only an estimate. Each functional relaxes from the last one's structure, and stops once it's predicted to gain under 8 meV more (16 in r²SCAN, after its first step), so distances may be a few hundredths of an Å off its own minimum, or still the last one's. One k-point can split bonds that should be equal, by as much as 6% for a soft centre in a narrow gap, and so a splitting of that size doesn't show a real distortion. A guest's move off its site may be false too. Orbitals are Kohn–Sham ones at the supercell's one k-point, which misses the band edges, and count from that functional's own valence-band top with no correction for the cell's charge, so they aren't transition levels. The nearest atoms needn't all be bonded.", "host_band_edges_on_r²SCAN's_structure_with_the_mean_potentials_aligned": {"r²SCAN": {"valence_band_top_eV": 0.0, "conduction_band_bottom_eV": 1.89}, "HSE06": {"valence_band_top_eV": -0.26, "conduction_band_bottom_eV": 2.03}}, "host_static_permittivity_in_r²SCAN_principal_values": [10.9, 10.9, 10.9], "r²SCAN": {"moments_and_shares": "within VASP's atomic spheres", "nearest_atoms_of_the_replaced_atom_Å": {"Ga": [2.36, 2.36, 2.36], "Al": [2.36]}, "by_charge": {"+2": {"nearest_atoms_Å": {"Al": [2.59], "Ga": [2.74, 2.74, 2.76]}, "guest_off_its_site_Å": 0.03, "largest_move_of_a_host_atom_Å": 0.38, "the_cell's_moment_μB": 0, "highest_filled_orbital": {"eV": -0.78, "percent_on_the_guest": 0}, "lowest_empty_orbital": {"eV": 1.76, "percent_on_the_guest": 5}}, "+1": {"nearest_atoms_Å": {"Al": [2.53], "Ga": [2.77, 2.82, 2.83]}, "guest_off_its_site_Å": 0.05, "largest_move_of_a_host_atom_Å": 0.45, "the_cell's_moment_μB": 1, "moment_on_the_guest_μB": 0.01, "highest_filled_orbital": {"eV": 1.67, "percent_on_the_guest": 4}, "lowest_empty_orbital": {"eV": 1.82, "percent_on_the_guest": 4}}, "0": {"nearest_atoms_Å": {"Al": [2.46], "Ga": [2.73, 2.91, 3.44]}, "guest_off_its_site_Å": 0.06, "largest_move_of_a_host_atom_Å": 1.04, "the_cell's_moment_μB": 0, "highest_filled_orbital": {"eV": 1.46, "percent_on_the_guest": 2}, "lowest_empty_orbital": {"eV": 2.1, "percent_on_the_guest": 3}}}}, "HSE06": {"moments_and_shares": "Hirshfeld's and Voronoi's, in our DFT code", "nearest_atoms_of_the_replaced_atom_Å": {"Ga": [2.36, 2.36, 2.36], "Al": [2.36]}, "by_charge": {"+2": {"nearest_atoms_Å": {"Al": [2.57], "Ga": [2.74, 2.74, 2.76]}, "guest_off_its_site_Å": 0.03, "largest_move_of_a_host_atom_Å": 0.38, "the_cell's_moment_μB": 0, "highest_filled_orbital": {"eV": -0.82, "percent_on_the_guest": 0}, "lowest_empty_orbital": {"eV": 2.19, "percent_on_the_guest": 4}}, "+1": {"nearest_atoms_Å": {"Al": [2.53], "Ga": [2.77, 2.82, 2.84]}, "guest_off_its_site_Å": 0.04, "largest_move_of_a_host_atom_Å": 0.45, "the_cell's_moment_μB": 1, "moment_on_the_guest_μB": 0.03, "highest_filled_orbital": {"eV": 1.84, "percent_on_the_guest": 4}, "lowest_empty_orbital": {"eV": 2.25, "percent_on_the_guest": 3}}, "0": {"nearest_atoms_Å": {"Al": [2.46], "Ga": [2.72, 2.9, 3.44]}, "guest_off_its_site_Å": 0.04, "largest_move_of_a_host_atom_Å": 1.06, "the_cell's_moment_μB": 0, "highest_filled_orbital": {"eV": 1.61, "percent_on_the_guest": 2}, "lowest_empty_orbital": {"eV": 2.53, "percent_on_the_guest": 2}}}}, "DD-RSH-CAM": {"moments_and_shares": "Hirshfeld's and Voronoi's, in our DFT code", "nearest_atoms_of_the_replaced_atom_Å": {"Al": [2.35], "Ga": [2.37, 2.37, 2.37]}, "by_charge": {"+2": {"is_settled": false, "nearest_atoms_Å": {"Al": [2.57], "Ga": [2.73, 2.73, 2.75]}, "guest_off_its_site_Å": 0.02, "largest_move_of_a_host_atom_Å": 0.37, "the_cell's_moment_μB": 0, "highest_filled_orbital": {"eV": -0.8, "percent_on_the_guest": 0}, "lowest_empty_orbital": {"eV": 2.31, "percent_on_the_guest": 4}}, "+1": {"is_settled": false, "nearest_atoms_Å": {"Al": [2.52], "Ga": [2.76, 2.81, 2.82]}, "guest_off_its_site_Å": 0.03, "largest_move_of_a_host_atom_Å": 0.44, "the_cell's_moment_μB": 1, "moment_on_the_guest_μB": 0.03, "highest_filled_orbital": {"eV": 1.79, "percent_on_the_guest": 3}, "lowest_empty_orbital": {"eV": 2.37, "percent_on_the_guest": 3}}, "0": {"is_settled": false, "nearest_atoms_Å": {"Al": [2.46], "Ga": [2.71, 2.89, 3.4]}, "guest_off_its_site_Å": 0.02, "largest_move_of_a_host_atom_Å": 1.03, "the_cell's_moment_μB": 0, "highest_filled_orbital": {"eV": 1.58, "percent_on_the_guest": 2}, "lowest_empty_orbital": {"eV": 2.65, "percent_on_the_guest": 2}}}}}, "structure": {"host": {"relaxed_in": "r²SCAN", "relaxed_by": "our DFT code", "cell": {"a": 5.459}, "sites": [["Ga", "3c", 0, 0.5, 0.5], ["Al", "1a", 0, 0, 0], ["P", "4e", 0.25, 0.25, 0.25]], "starting_structure": "an ordered model of a disordered alloy, made by putting other elements into a structure from the Materials Project or the Crystallography Open Database and relaxing it with the learned potential PET-OMat"}, "defect_in_r²SCAN": {"supercell_vectors_Å": [[-5.459, -5.459, 5.459], [-5.459, 5.459, 5.459], [-5.459, 0.0, -10.919]], "the_16_nearest_atoms_from_the_guest_by_charge_Å": {"+2": [["Al", -1.49, -1.5, -1.49], ["Ga", 1.6, 1.58, -1.56], ["Ga", -1.56, 1.59, 1.6], ["Ga", 1.61, -1.58, 1.6], ["P", -2.73, 0.03, -2.73], ["P", 0.04, -2.74, -2.72], ["P", -2.72, -2.74, 0.04], ["P", -0.01, 2.76, -2.74], ["P", -2.74, 2.76, 0.0], ["P", -2.73, -0.02, 2.77], ["P", 2.78, -0.01, -2.74], ["P", 0.01, -2.75, 2.78], ["P", 0.05, 2.76, 2.78], ["P", 2.78, 2.76, 0.04], ["P", 2.79, -2.75, 0.0], ["P", 2.78, 0.03, 2.77]], "+1": [["Al", -1.47, -1.45, -1.47], ["Ga", 1.61, -1.57, 1.61], ["Ga", -1.6, 1.66, 1.63], ["Ga", 1.64, 1.67, -1.6], ["P", 0.03, -2.71, -2.72], ["P", -2.73, -2.71, 0.03], ["P", -2.72, 0.05, -2.72], ["P", -2.74, 0.01, 2.77], ["P", 0.0, -2.73, 2.78], ["P", 2.78, -2.73, 0.0], ["P", 2.78, 0.02, -2.74], ["P", -0.01, 2.8, -2.75], ["P", 2.78, 0.05, 2.77], ["P", -2.75, 2.8, -0.01], ["P", 0.05, 2.79, 2.78], ["P", 2.79, 2.79, 0.04]], "0": [["Al", -1.43, -1.41, -1.43], ["Ga", 1.59, -1.55, 1.59], ["Ga", 1.67, 1.73, -1.63], ["Ga", -1.93, 2.03, 2.0], ["P", 0.03, -2.69, -2.72], ["P", -2.72, -2.68, 0.03], ["P", -2.72, 0.06, -2.71], ["P", 2.77, -2.71, 0.0], ["P", 0.0, -2.71, 2.78], ["P", 2.77, 0.04, -2.74], ["P", 2.77, 0.06, 2.77], ["P", -2.75, 0.0, 2.79], ["P", -0.04, 2.82, -2.73], ["P", -2.76, 2.82, -0.03], ["P", 2.79, 2.81, 0.07], ["P", 0.11, 2.81, 2.79]]}}}, "notes": {"on all the methods": ["Charges from +2 to 0 were calculated, in a supercell of 48 atoms whose images lie 9.5 Å apart. There, at one mean-value k-point, away from Γ, VASP relaxed 36 defect structures with PBEsol, and then, with r²SCAN, the best at each charge that the defect held. A relaxation stops, often at its first step in the second functional, once it is predicted to gain under 4 meV more in the first or 8 meV in the second (16 after its first step), and that gain is counted. One that runs out of steps may have up to 50 meV left. The size correction (after Kumagai and Oba) uses a static permittivity of 10.9. Of the structures in PBEsol, 20 began from random distortions, at charges of +2, +1 and 0. Where PBEsol left other forms near the best there, the lowest few were relaxed in r²SCAN too. Last, three in PBEsol began from the best structure of a nearby charge. That stage found no clearly lower state that is counted. Since the first supercell's size can decide between close structures, one more of them, at a charge of 0, was relaxed in r²SCAN in a larger one too. No clearly lower state came of that.", "Every value leaves out spin–orbit coupling, which in r²SCAN narrows the host's gap by 0.02 eV (1%).", "The host was relaxed with its symmetry kept. On a coarser k-mesh that both codes took, VASP's gap with the supercell's PAW files differs from our DFT code's in HSE06 by +0.000 eV (+0.0%), and in DD-RSH-CAM by +0.007 eV (+0.3%).", "DD-RSH-CAM's share of exact exchange comes from the electronic permittivity in r²SCAN, and wasn't made self-consistent. Fitted to the screening in the random-phase approximation on r²SCAN's bands, its inverse range is 1.25 Å⁻¹.", "The search can still miss a lower structure. In 91 settled defects of a random sample, twelve further random starting structures at each charge that they held lowered the least energy at some Fermi level by over 0.1 eV in 11, in r²SCAN's first supercell. The median of those falls was 0.4 eV (17% of the gap), and the largest 1.9 eV. Counting unstable charges too, 27 of 424 states fell by over 0.1 eV. This record's values include no such further random structures.", "To scale any error here, 0.1 eV is 4.4% of this crystal's gap in HSE06. The tests and other runs of ours that the methods' notes cite mostly used earlier builds of the programs."], "on r²SCAN": ["Aligned by the mean electrostatic potential, HSE06's valence-band top lies 0.26 eV below r²SCAN's, and its conduction-band bottom 0.14 eV above r²SCAN's, whose gap is 1.89 eV with the supercell's settings. Unless it is said below, a deep level stays put while those edges move, so its depth changes by that edge's shift.", "With r²SCAN, VASP also relaxed the states that are stable or nearly so in a larger supercell, of 96 atoms whose images lie 13.4 Å apart, and corrected them likewise. That changed their energies by −0.03 eV at +2, +0.02 eV at +1 and +0.08 eV at 0. The results include those changes, while the structures and the relaxation that follows a capture are the first cell's. Any other charge takes the change of the nearest one that was repeated. Counting from the valence-band top, the first cell alone gave (+2/+1) at 1.73 eV; (+1/0) at 1.95 eV.", "At a charge of +1 and 0 the electron has a wide orbital made of the band's own states, so that electron's energy is counted from the conduction-band bottom, and moves with it from r²SCAN to HSE06.", "At a charge of +2, it has 1 Al at 2.59 Å and 3 Ga at 2.75 Å, where P had 3 Ga at 2.36 Å and 1 Al at 2.36 Å. At a charge of +1, with one unpaired electron and 37% of the atoms' spin on three Ga, it has 1 Al at 2.53 Å and 3 Ga at 2.77 to 2.83 Å, where P had 3 Ga at 2.36 Å and 1 Al at 2.36 Å. At a charge of 0, it has 1 Al at 2.46 Å and 2 Ga at 2.73 to 2.91 Å, where P had 3 Ga at 2.36 Å and 1 Al at 2.36 Å (of which 1 Ga is now 3.44 Å away), and one Ga atom has moved 1.0 Å away from the defect's site.", "These energies put the crystal 3 meV per atom above its competing phases of other formulas, which is within the functional's error, so it is taken as level with them, which narrows the chemical potentials' range or fixes them.", "The following capture's numbers are only for information, and aren't settled, since a carrier has a wide orbital, which so small a cell confines. At a charge of +1 the defect can capture a hole from the valence-band top, which frees 1.78 eV. The atoms then move, by 1.0 amu^½ Å in mass-weighted distance, and give 0.07 eV to phonons, so the emission peaks at 1.72 eV. Of that relaxation, 0.03 eV is the correction for the cell's size, mostly for the ions' polarisation beyond it. The motion and its forces are only those within the cell. They relax too little within the cell for the phonons' energy to be told from noise, but by a classical estimate the band is 0.14 eV wide at half its height at 300 K. As it came, that energy is 33 meV, for a Huang–Rhys factor of 2.0, which is only for information. The two states' parabolas cross 11.2 eV up, which is the classical barrier to capture without light. Any error in HSE06's gap passes into these energies.", "No run was made at a negative charge, since the search stops where PBEsol shows no level of the defect's own for more electrons, so such a state isn't ruled out.", "Br₂ is taken as no richer than at 1000 K and 1 bar, and all else is at 0 K. With the Fermi level less than 0.10 eV above the valence-band top its energy is below zero, so it would form until it had pushed the Fermi level back.", "The charge +1 is stable by only 0.11 eV, which is within this method's error, so it may not be stable at all.", "The chemical potentials rest on energies at 0 K in r²SCAN, by our DFT code, of the elements, the host and any competing phases, each relaxed within its symmetry and searched for lower magnetic states in small cells. Those phases were picked from lists of known and predicted crystals by earlier calculations and learned potentials' estimates, so one may have been missed. Unmeasured cells that seem to be only the host with a little of the guest weren't counted.", "The potentials depend on a compound that is made of molecules, and is counted as a solid at 0 K. If it's a gas in a real growth, the defect's cost could differ by an eV or more.", "Only the nearest neighbours are listed, so longer bonds may be left out."], "on HSE06": ["Our DFT code then relaxed the perfect cell and three of the defect's structures in HSE06, on the same lattice. The perfect cell's atoms hardly moved. The valence-band top and the gap of 2.29 eV are HSE06's by our DFT code for the crystal's own cell, whose atoms were relaxed likewise, but on a k-mesh and with its symmetry kept. That hardly changed the gap.", "A carrier is widely spread in the hybrid. Such an electron's level is less sure.", "At each structure's end our DFT code searched for a lower electronic state, with the net spin free. The atoms were held in that search, so it can miss a state that is lower only once they have moved. For the states that count it found none more than 0.03 eV lower.", "With r²SCAN, VASP also relaxed the states that are stable or nearly so in a larger supercell, of 96 atoms whose images lie 13.4 Å apart, and corrected them likewise. That changed their energies by −0.03 eV at +2, +0.02 eV at +1 and +0.08 eV at 0. HSE06 wasn't run in that cell, and its energies at those charges are given the same changes. Any other charge takes the change of the nearest one that was repeated.", "As the Fermi level rises through the gap, the defect's charge goes from +2 to +1, then 0. (+2/+1) lies 1.68 eV above the valence-band top and 0.60 eV below the conduction-band bottom. (+1/0) lies 1.92 eV above the valence-band top and 0.37 eV below the conduction-band bottom. No negative state was found to be stable in the gap.", "Counting from the valence-band top, the study from r²SCAN's energies, in the same gap, has (+2/+1) at 1.78 eV; (+1/0) at 2.01 eV.", "At a charge of +2, it has 1 Al at 2.57 Å and 3 Ga at 2.75 Å, where P had 3 Ga at 2.36 Å and 1 Al at 2.36 Å. At a charge of +1, with one unpaired electron, it has 1 Al at 2.53 Å and 3 Ga at 2.77 to 2.84 Å, where P had 3 Ga at 2.36 Å and 1 Al at 2.36 Å. At a charge of 0, it has 1 Al at 2.46 Å and 2 Ga at 2.72 to 2.90 Å, where P had 3 Ga at 2.36 Å and 1 Al at 2.36 Å (of which 1 Ga is now 3.44 Å away), and one Ga atom has moved 1.1 Å away from the defect's site.", "The defect's own relaxation in HSE06 gained 0.00 eV at +2, 0.00 eV at +1 and 0.01 eV at 0. At a charge of +1 a carrier has a wide orbital, which in so small a cell gains up to 0.13 eV too much by exchange with itself, so it may be bound that much less.", "The following capture's numbers are only for information, and aren't settled, since a carrier has a wide orbital, which so small a cell confines. At a charge of +1 the defect can capture a hole from the valence-band top, which frees 1.68 eV. The atoms then move, by 1.1 amu^½ Å in mass-weighted distance, and give 0.08 eV to phonons, so the emission peaks at 1.61 eV. Of that relaxation, 0.03 eV is the correction for the cell's size, mostly for the ions' polarisation beyond it. The motion and its forces are only those within the cell. They relax too little within the cell for the phonons' energy to be told from noise, but by a classical estimate the band is 0.15 eV wide at half its height at 300 K. As it came, that energy is 28 meV, for a Huang–Rhys factor of 2.7, which is only for information. The two states' parabolas cross 8.5 eV up, which is the classical barrier to capture without light. Any error in HSE06's gap passes into these energies.", "No run was made at a negative charge, since the search stops where PBEsol shows no level of the defect's own for more electrons, so such a state isn't ruled out.", "Only the nearest neighbours are listed, so longer bonds may be left out."], "on DD-RSH-CAM": ["Our DFT code then relaxed the perfect cell and three of the defect's structures in DD-RSH-CAM, on the same lattice. The perfect cell's atoms moved by up to 0.01 Å, which gained 0.01 eV, and the defect's structures were given the same moves beforehand. The valence-band top and the gap of 2.38 eV are DD-RSH-CAM's by our DFT code for the crystal's own cell, whose atoms were relaxed likewise, but on a k-mesh and with its symmetry kept. That widened the gap by 0.01 eV. DD-RSH-CAM's share of exact exchange falls from 100% at short range to 11% at long range, which is the inverse of the crystal's electronic permittivity, and is half way between at 0.4 Å.", "At each structure's end our DFT code searched for a lower electronic state, with the net spin free. The atoms were held in that search, so it can miss a state that is lower only once they have moved. For the states that count it found none more than 0.03 eV lower.", "With r²SCAN, VASP also relaxed the states that are stable or nearly so in a larger supercell, of 96 atoms whose images lie 13.4 Å apart, and corrected them likewise. That changed their energies by −0.03 eV at +2, +0.02 eV at +1 and +0.08 eV at 0. DD-RSH-CAM wasn't run in that cell, and its energies at those charges are given the same changes. Any other charge takes the change of the nearest one that was repeated.", "Its levels in DD-RSH-CAM aren't settled, since at a charge of +1 and 0 a carrier has a wide orbital, which in so small a cell gains up to 0.2 eV too much by exchange with itself.", "Counting from the valence-band top, the study from r²SCAN's energies, in HSE06's gap of 2.3 eV, has (+2/+1) at 1.78 eV; (+1/0) at 2.01 eV. That puts (+2/+1) 0.50 eV and (+1/0) 0.28 eV below HSE06's conduction-band bottom.", "These further numbers aren't settled. By DD-RSH-CAM's own states, at +2, +1 and 0, (+2/+1) lies 0.65 eV below the conduction-band bottom, and (+1/0) lies 0.40 eV below the conduction-band bottom. The energy of so spread an electron depends on the cell. At its one k-point, the perfect crystal's lowest empty level lies 0.27 eV above the conduction-band bottom, and the electron gains up to 0.21 eV by exchange with itself."]}, "run_times": ["HSE06 single point, with a search for lower states, in our DFT code, 2 runs (48 atoms): 44 to 96 s each on 8 vCPUs (AMD EPYC).", "HSE06 relaxation, with a search for lower states, in our DFT code, 4 runs (48 atoms): 35 to 486 s each on 8 vCPUs (AMD EPYC, Intel Xeon).", "HSE06 band edges of the host in our DFT code (8 atoms): 6 s on 16 vCPUs (AMD EPYC).", "HSE06 relaxation of the host's own cell in our DFT code (8 atoms): 9 s on 8 vCPUs (AMD EPYC).", "HSE06 band edges of the host in our DFT code (8 atoms): 7 s on 8 vCPUs (AMD EPYC).", "DD-RSH-CAM single point, with a search for lower states, in our DFT code (48 atoms): 88 s on 8 vCPUs (AMD EPYC).", "DD-RSH-CAM relaxation, with a search for lower states, in our DFT code, 4 runs (48 atoms): 55 to 212 s each on 8 vCPUs (AMD EPYC, Intel Xeon).", "DD-RSH-CAM band edges of the host in our DFT code (8 atoms): 7 s on 16 vCPUs (AMD EPYC).", "DD-RSH-CAM relaxation of the host's own cell in our DFT code (8 atoms): 35 s on 8 vCPUs (Intel Xeon).", "DD-RSH-CAM band edges of the host in our DFT code (8 atoms): 15 s on 8 vCPUs (AMD EPYC).", "HSE06 single point of a reference in our DFT code, 2 runs (4 atoms): 9 s each on 8 vCPUs (AMD EPYC).", "r²SCAN single point, with a search for lower states, in our DFT code, 4 runs (48 atoms): 35 to 104 s each on 8 vCPUs (Intel Xeon).", "r²SCAN single point of a reference in our DFT code, 2 runs (4 atoms): 3 to 4 s each on 8 vCPUs (AMD EPYC, Intel Xeon)."]}